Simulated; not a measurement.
{"formula": "Ba4In3Sn", "space_group": "Pmm2", "property": "electric field gradients and quadrupole couplings", "method": {"name": "r²SCAN", "program": "dft", "known_error": "In our tests on 74 crystals, none a known magnet or with a U, 83 quadrupole couplings lay typically 10% from the measured ones, but small ones can be far off, and in four salts with nearly degenerate d orbitals Fe's Mössbauer splittings were mostly 1.6 to 3 times too large."}, "notes": ["Spin–orbit coupling is left out, which can move the gradients at and beside In and Sn. In our tests it moved some heavy elements' by next to nothing, and Bi's in Bi₂Se₃ by over half.", "The gradients are those of the magnetic state, whose order, uneven filling of the orbitals or slight distortion can give a site a gradient or an asymmetry that the structure's symmetry forbids. An NQR line leaves out the hyperfine field of that order, which would split it."], "caution": "Some of these results are doubtful; see the notes after them.", "values": {"sites": null}, "structure": {"cell": {"a": 4.844, "b": 5.203, "c": 13.117}, "sites": [["Ba", "1a", 0, 0, 0], ["Ba", "1b", 0, 0.5, 0.4993], ["Ba", "1c", 0.5, 0, 0.2747], ["Ba", "1d", 0.5, 0.5, 0.7829], ["In", "1a", 0, 0, 0.706], ["In", "1b", 0, 0.5, 0.207], ["In", "1c", 0.5, 0, 0.5734], ["Sn", "1d", 0.5, 0.5, 0.069]], "relaxed_in": "r²SCAN", "starting_structure": "a calculated one from the Alexandria database"}, "ground_state": {"method": "r²SCAN", "program": "dft", "energy_above_hull_meV_per_atom": 49, "magnetic_order": "ferromagnetic", "kind_of_order_is_decided_in_this_method": false}, "notes_on_the_results": {"notes": ["The gradients are for atoms at rest. Vzz is the tensor's principal value of largest size, in 10²¹ V/m², and η its asymmetry. C_Q is the size of eQVzz/h, for ¹¹⁵In, which has spin 9/2 and Q = +772 mb (Stone, IAEA, INDC(NDS)-0833, 2021). A site's number counts its element's sites in the structure's order. None is given as a value, since a gradient at In didn't settle.", "At In1, Vzz = +5.49 along b and η = 0.16, so ¹¹⁵In has C_Q = 102 MHz and its highest NQR line at 17.0 MHz. A coarser mesh of k-points changes it by 17%.", "The gradient at In2 didn't settle, since its Vzz of about −5.38 changes by 2.23 on a coarser mesh of k-points.", "At In3, Vzz = +6.51 along b and η = 0.17, so ¹¹⁵In has C_Q = 121 MHz and its highest NQR line at 20.2 MHz. A coarser mesh of k-points changes it by 24%.", "Vzz at other sites: Ba1 +3.92, Ba2 −1.17 (with η = 0.99, so of unsure sign), Ba3 −1.29, Ba4 +0.43, Sn −9.81 (with η = 0.92, so of unsure sign). Vzz at Ba2, Ba3 and Ba4 is unsure, since it changes much with the k-points.", "At another element's site that isn't called unsure, a coarser mesh of k-points may change the gradient by up to a quarter, or by 0.04 × 10²¹ V/m² where it is small.", "The remaining notes are on the crystal's structure and ground state.", "The magnetic order is undecided, since no order with opposed spins was tried. DFT often gives a metal weak moments that the real one lacks, so this one's may not be real."]}, "run_times": {"this_property": ["r²SCAN single point with electric field gradients, 2 runs (8 atoms, spin-polarised): 4.2 min (560 k-points) and 17 min (1,260 k-points) on 16 vCPUs (AMD EPYC).", "r²SCAN single point, 2 runs (8 atoms, 288 k-points, spin-polarised): 1.9 to 2.5 min each on 16 vCPUs (AMD EPYC).", "Together these used 6.8 vCPU-hours."]}}